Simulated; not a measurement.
{"formula": "SrZn2Al6", "space_group": "P4/mmm", "property": "Bader charges", "method": {"name": "r²SCAN, with Bader's analysis of the density", "program": "our DFT code", "known_error": "In our tests on over 100 crystals, our DFT code's and VASP's mean charges of an element differed by 0.01 e in the median, and by about 0.3 e at most, in perchlorates, where our DFT code's match a calculation with all the electrons."}, "notes": ["Sites are numbered by element in the order of the structure's list, and are given only where an element's atoms differ by 0.05 e or more.", "A Bader charge is not an oxidation state: in a salt it's usually smaller, and in an alloy it also counts how the atoms share the space.", "Our own script averages the atoms' charges, and gives any maximum of the density on a bond between two like atoms of a non-metal or metalloid to those atoms.", "Electrons between the atoms, as in an electride, count as an atom's unless the density has a maximum there."], "values": {"mean_charges_e": {"Sr": 1.32, "Zn": -1.1, "Al": 0.15}, "charges_of_unlike_sites_e": {"Al1": 0.04, "Al2": 0.07, "Al3": 0.19}, "mean_basin_volumes_Å3": {"Sr": 18.6, "Zn": 23.3, "Al": 16.8}}, "structure": {"cell": {"a": 4.108, "c": 9.833}, "sites": [["Sr", "1a", 0, 0, 0], ["Zn", "2h", 0.5, 0.5, 0.1325], ["Al", "1b", 0, 0, 0.5], ["Al", "1d", 0.5, 0.5, 0.5], ["Al", "4i", 0, 0.5, 0.2992]], "relaxed_in": "r²SCAN", "starting_structure": "a calculated one from the Alexandria database"}, "ground_state": {"method": "r²SCAN", "program": "our DFT code", "energy_above_hull_meV_per_atom": 63, "magnetic_order": "none"}, "run_times": {"this_property": ["Our DFT code, r²SCAN single point with Bader charges (9 atoms, 576 k-points): 19 s on 4 vCPUs (AMD EPYC)."]}}